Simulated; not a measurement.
{"material": "A free film of tetragonal (P4₂/nmc) ZrO2 with (112) faces, 8 layers of cations thick, at its crystal's own lattice, with 1 × (O replaced by 2 Cl) on each face of the cell", "series": ["A free film of tetragonal (P4₂/nmc) ZrO2 with (112) faces, 8 layers of cations thick, at its crystal's own lattice, with both faces ended alike. What changes is the ending.", "A free film of a compound in the phase tetragonal (P4₂/nmc) with (112) faces, 8 layers of cations thick, at its crystal's own lattice, with 1 × (O replaced by 2 Cl) on each face of the cell. What changes is the compound.", "A free film of ZrO2 with faces that come from the fluorite cube's {110}, 8 layers of cations thick, at its crystal's own lattice, with 1 × (O replaced by 2 Cl) on each face of the cell. What changes is the phase and its face."], "method": "Plane-wave PAW DFT in VASP 6.6.1, with static nuclei and a 600 eV cutoff, on a neutral periodic film of Zr16O30Cl4 with 14 Å of vacuum and a dipole correction. It was cut from the crystal's r²SCAN+rVV10 structure (indexed on a cell of 3.595, 3.595 and 5.204 Å at 90.0°, 90.0° and 90.0°), with a face of 5.084 × 7.275 Å at 90.0°. Energies are on a 2×1 k-mesh that is shifted off Γ. Levels are on a 2×2 one with Γ, which can miss a band's edge, and so are HSE06's energies, as differences from r²SCAN+rVV10's. One-shot HSE06 is HSE06's energy and levels on r²SCAN+rVV10's orbitals, without self-consistency. There is no vibrational energy, substrate or electrode. The learned potential PET-MAD, with an electrostatic term of ours, relaxed 429 arrangements of a face on 1 cut of the crystal, with the inside held, and then 46 whole films. It also relaxed 4 starts made from the forms that like films take at another thickness or strain, in a smaller cell or in a like compound. With steps from PET-MAD, r²SCAN+rVV10 relaxed 4 structures, and this is the lowest that keeps the phase. The others ended +0.11, +0.21 and -0.45 eV from it. No larger cell was searched, and no other phase unless this film or a like one fell into it. Every atom was free, with no symmetry. The other functionals' values are single points on that structure and on its crystal's. By our own marks, a film keeps its phase if at most a twentieth of its middle layers' bonds break, as few are new, and as vectors they lie within 0.3 Å of the crystal's on average, and keep 40% of the differences between their lengths. A bond that moves by over 1.2 Å counts as broken.", "known_errors": ["We have no measured energy for this sort of ending.", "The crystals' ionisation energies in HSE06, one-shot or self-consistent, against 9 from photoemission on oxides and GaN: 7% off on average (our mark is 10%), and 3 are too large in size; the changes between them are 71% off (mark 50%), and 24 of 27 go the right way. This missed our marks.", "A search with twice the effort, from another seed, found a lower form, by over 0.02 J/m², in 3 of 34 films with an ending or moved ions that keep their phase. The largest gain was 0.09 J/m², or 8% of their mean surface energy.", "The records give the forms so found, but a film with no such start may have missed as much.", "In PBEsol, Quantum ESPRESSO's energies for each area differ from VASP's by 1.1% on average, in 82 of our bare films.", "On average over the 319 of our bare ZrO2 films that had both, one-shot HSE06 differs from self-consistent HSE06 by 0.2% in the energy for each area, +0.05 eV (+0.6%) in the ionisation energy and +0.12 eV (+2.4%) in the gap."], "doubts": ["Some of these results are doubtful; see the notes after them."], "thickness_at_the_crystal's_density_nm": 1.45, "r²SCAN+rVV10_phase": "Of the 96 bonds that its middle has as cut, it has broken 2, and it has made 0 new. As vectors they lie 0.18 Å from the crystal's, and have 98% of the differences between their lengths. The coordination there is 6.6. So it keeps its phase. It is only metastable, as another film that was found lies 0.45 eV a cell (28 meV per cation) lower in r²SCAN+rVV10, at the same lattice. Of the 96 bonds that that one's middle has as cut, it has broken 12, and it has made 0 new. As vectors they lie 0.49 Å from the crystal's, and have 119% of the differences between their lengths. The coordination there is 6.7. So it has left its phase, as it was cut. Of the compound's crystals that we calculated, each turned and strained to fit, the nearest to its middle is polar orthorhombic (Pca2₁), with the atoms a root-mean-square 0.10 Å off, and the next is non-polar orthorhombic (Pbcn), at 0.36 Å.", "energies": {"about": "The film's energy over that of its crystal and the gases, for the area of its two faces, so it's their mean. The cell takes up 4 HCl and gives off 2 H2O, as free molecules at 0 K.", "surface_energy_J_per_m2": {"r²SCAN+rVV10": 0.684, "r²SCAN": 0.529, "PBEsol": 0.498, "LDA": 0.631, "one-shot HSE06": 0.432, "spread_as_percent_of_the_main_value": 37}, "the_compound's_usual_phase": "monoclinic (P2₁/c)", "the_film's_energy_over_that_phase's_crystal_and_the_gases_meV_per_cation": {"r²SCAN+rVV10": 258.2, "r²SCAN": 232.5, "PBEsol": 222.3, "LDA": 236.8, "one-shot HSE06": 221.3}, "its_own_crystal's_part_of_that_meV_per_cation": {"r²SCAN+rVV10": 60.9, "r²SCAN": 79.8, "PBEsol": 78.7, "LDA": 54.7, "one-shot HSE06": 96.6}, "coverage": "2.70 × (O replaced by 2 Cl) per nm²", "energy_of_the_change_from_the_bare_film_eV": {"for": "each (O replaced by 2 Cl)", "r²SCAN+rVV10": -2.827, "r²SCAN": -2.601, "PBEsol": -2.463, "LDA": -2.783, "one-shot HSE06": -2.541, "methods_agree_on_the_sign": "yes"}}, "r²SCAN+rVV10_stress": {"about": "The film's stress beyond its crystal's, as the mean of its two faces. It's positive where a face would shrink, and x is along the cell's first axis.", "surface_stress_N_per_m": {"xx": -1.68, "yy": 2.05, "xy": -0.45}}, "levels_eV": {"the_top's_vacuum_over_the_bottom's": {"r²SCAN+rVV10": 0.0, "r²SCAN": 0.0, "PBEsol": 0.0, "LDA": 0.0}, "about_the_edges": "Against the vacuum beside each face. The film's own edges are its last filled and first empty levels, wherever in the film they lie. The crystal's edges are those of the bulk, placed by the mean potential at the middle layers' cations, so they leave out surface states and confinement.", "the_film's_own_edges": {"r²SCAN+rVV10": {"top": {"ionisation_energy": 8.3, "electron_affinity": 4.41}, "bottom": {"ionisation_energy": 8.3, "electron_affinity": 4.41}, "gap": 3.89}, "one-shot HSE06": {"top": {"ionisation_energy": 8.96, "electron_affinity": 3.92}, "bottom": {"ionisation_energy": 8.95, "electron_affinity": 3.92}, "gap": 5.04}}, "the_crystal's_edges": {"r²SCAN+rVV10": {"top": {"ionisation_energy": 9.17, "electron_affinity": 4.58}, "bottom": {"ionisation_energy": 9.16, "electron_affinity": 4.58}, "gap": 4.58}, "one-shot HSE06": {"top": {"ionisation_energy": 9.89, "electron_affinity": 4.09}, "bottom": {"ionisation_energy": 9.88, "electron_affinity": 4.09}, "gap": 5.8}}, "change_in_the_crystal's_ionisation_energy_from_the_bare_film_as_the_faces'_mean": {"r²SCAN+rVV10": 2.07, "one-shot HSE06": 2.07, "methods_agree_on_the_sign": "yes"}}, "r²SCAN+rVV10_structure": {"about": "Coordinations are Hoppe's effective ones, with their weighted bond lengths. An anion's charge is Bader's, with its hydrogens'. A face's anions are those down to 1.2 Å under its outer layer of cations.", "space_group_within_0.05_A": "P-1", "its_cut_leaves_two_like_faces": true, "the_crystal": {"coordination": 6.7, "bond_A": 2.156, "bader_charge_e": 2.69, "anions": ["8 O on 4 cations at 2.23 Å, -1.34 e"]}, "layers_of_cations_from_the_top": {"coordination": [5.8, 6.2, 6.7, 6.5, 6.5, 6.7, 6.2, 5.8], "bond_A": [2.177, 2.133, 2.159, 2.149, 2.149, 2.159, 2.133, 2.177], "bader_charge_e": [2.61, 2.67, 2.69, 2.68, 2.69, 2.69, 2.67, 2.61]}, "spacings_between_them_A": [1.621, 1.941, 1.784, 1.849, 1.784, 1.942, 1.62], "their_changes_from_the_crystal's_percent": [-10.8, 6.8, -1.9, 1.7, -1.9, 6.8, -10.9], "each_face's_anions_and_any_foreign_ones_inside": {"top": ["2 Cl on 1 cation at 2.44 Å, -0.66 e", "3 O on 3 cations at 2.09 Å, -1.29 e"], "bottom": ["2 Cl on 1 cation at 2.44 Å, -0.66 e", "3 O on 3 cations at 2.09 Å, -1.29 e"]}, "cell_A": [[5.084, 0.0, 0.0], [0.0, 7.275, 0.0], [0.0, 0.0, 31.5]], "fractional_positions": {"Cl": "0.9801 0.3411 0.7772; 0.3285 0.6967 0.7351; 0.1763 0.1938 0.2650; 0.5285 0.5474 0.2228", "O": "0.7259 0.0816 0.7063; 0.2051 0.0771 0.6969; 0.8093 0.5783 0.6907; 0.2635 0.3765 0.6580; 0.2236 0.8017 0.6433; 0.7219 0.8627 0.6424; 0.7520 0.3007 0.6395; 0.2819 0.1117 0.5940; 0.7778 0.5928 0.5926; 0.2765 0.5496 0.5827; 0.8008 0.0630 0.5751; 0.2692 0.8474 0.5357; 0.7584 0.3531 0.5341; 0.7645 0.7930 0.5239; 0.2553 0.2975 0.5233; 0.2500 0.5925 0.4767; 0.7406 0.0973 0.4760; 0.7469 0.5370 0.4658; 0.2359 0.0427 0.4643; 0.7039 0.8272 0.4249; 0.2292 0.3404 0.4173; 0.7279 0.2975 0.4074; 0.2227 0.7781 0.4059; 0.7531 0.5896 0.3604; 0.7834 0.0273 0.3576; 0.2817 0.0881 0.3567; 0.2417 0.5136 0.3420; 0.6957 0.3117 0.3093; 0.3002 0.8129 0.3030; 0.7794 0.8086 0.2936", "Zr": "0.9658 0.3121 0.7023; 0.9604 0.8508 0.6959; 0.4761 0.0913 0.6514; 0.5224 0.5855 0.6438; 0.0047 0.3276 0.5861; 0.0085 0.8269 0.5859; 0.5115 0.0752 0.5305; 0.5041 0.5744 0.5282; 0.0012 0.3158 0.4718; 0.9938 0.8148 0.4695; 0.4969 0.0636 0.4141; 0.5006 0.5627 0.4139; 0.9832 0.3045 0.3562; 0.0294 0.7987 0.3485; 0.5449 0.0392 0.3041; 0.5397 0.5779 0.2977"}}, "notes_on_the_results": {"doubts": ["The bare film that its change counts from is only metastable, 0.11 J/m² over one that has left the phase, in r²SCAN+rVV10.", "No barrier towards the lower film was calculated, so this one may only rest on a shoulder on the way there."]}, "run_times": ["a crystal's r²SCAN+rVV10 relaxation in VASP, with steps from PET-MAD, 10 runs (12 to 24 atoms): 274 to 1,537 s each on 16 vCPUs (AMD EPYC, Intel Xeon).", "a search of the faces with the learned potential PET-MAD, 5 runs (48 to 50 atoms): 199 to 364 s each on 16 vCPUs (AMD EPYC, Intel Xeon).", "a film's r²SCAN+rVV10 relaxation in VASP, with steps from PET-MAD, 8 runs (48 to 50 atoms): 267 to 1,460 s each on 16 vCPUs (AMD EPYC, Intel Xeon).", "relaxations with the learned potential PET-MAD, 4 runs (48 to 50 atoms): 35 to 134 s each on 8 vCPUs (AMD EPYC, Intel Xeon).", "a film's single points in VASP, in r²SCAN+rVV10, r²SCAN, PBEsol and the LDA, with Bader's charges by critic2, 2 runs (48 to 50 atoms): 701 to 713 s each on 16 vCPUs (AMD EPYC, Intel Xeon).", "a film's one-shot HSE06 single point in VASP, after one in r²SCAN+rVV10, 2 runs (48 to 50 atoms): 776 to 850 s each on 16 vCPUs (AMD EPYC, Intel Xeon).", "a crystal's single points in VASP, in r²SCAN+rVV10, r²SCAN, PBEsol and the LDA, with Bader's charges by critic2 (12 atoms): 152 s on 8 vCPUs (Intel Xeon).", "a crystal's one-shot HSE06 single point in VASP, after one in r²SCAN+rVV10, 3 runs (12 atoms): 183 to 213 s each on 8 vCPUs (AMD EPYC).", "a crystal's single points in VASP, in r²SCAN+rVV10, r²SCAN, PBEsol and the LDA, with Bader's charges by critic2, 2 runs (12 atoms): 155 to 179 s each on 16 vCPUs (AMD EPYC).", "a film's HSE06 single point in VASP, after one in r²SCAN+rVV10 (48 atoms): 4,125 s on 32 vCPUs (Intel Xeon).", "a crystal's HSE06 single point in VASP, after one in r²SCAN+rVV10 (12 atoms): 835 s on 32 vCPUs (AMD EPYC).", "a crystal's r²SCAN+rVV10 relaxation in VASP, with steps from PET-MAD, 2 runs (12 atoms): 330 to 446 s each on 8 vCPUs (Intel Xeon).", "a molecule's r²SCAN+rVV10 relaxation in VASP, and its single points in the other functionals, 2 runs (2 to 3 atoms): 239 to 457 s each on 16 vCPUs (AMD EPYC)."]}